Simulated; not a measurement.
{"formula": "SnO", "space_group": "Pmn2_1", "property": "band gap under pressure", "method": {"name": "r²SCAN+rVV10, from cells of slightly less and more volume with the shape and atoms relaxed, at 0 K", "program": "dft", "known_error": "In our tests of r²SCAN on nine mostly stiff crystals without moments, the gap's dE/d ln V was on average 1.0 eV from the measured one and its dE/dP 7 meV per GPa, though a soft crystal's error per GPa can be many times that."}, "notes": ["Its molecules, chains or layers are only weakly bound to one another, so the modulus, and any slope per GPa, is rough.", "The slopes leave out spin–orbit coupling, which can change them.", "The remaining notes are on the crystal's structure and ground state.", "A real form can lie above another if it is made at high pressure or temperature. DFT can also misrank two forms, as r²SCAN puts rutile above anatase, and hcp Co above bcc.", "The gap in r²SCAN+rVV10 is typically 20 to 30% too narrow, by our tests."], "caution": "The crystal's structure or ground state is in some doubt; see the notes after the results.", "values": {"gap_slope_with_pressure_meV_per_GPa": -136, "gap_slope_with_log_volume_eV": 2.24, "least_direct_gap_slope_with_log_volume_eV": 2.34, "hydrostatic_bulk_modulus_GPa": 16.5}, "measured": ["Measured on SnO (P4/nmm): bulk modulus 35 GPa (powder, energy-dispersive X-ray diffraction under pressure)."], "structure": {"cell": {"a": 3.303, "b": 5.757, "c": 4}, "sites": [["Sn", "2a", 0, 0.2295, 0], ["O", "2a", 0, 0.8935, 0.2154]], "relaxed_in": "r²SCAN+rVV10", "starting_structure": "a calculated one from the Materials Project"}, "ground_state": {"method": "r²SCAN+rVV10", "program": "dft", "energy_above_hull_meV_per_atom": 130, "band_gap_eV": 1.66, "band_gap_with_spin_orbit_eV": 1.59, "magnetic_order": "none"}, "notes_on_the_results": {"notes": ["With 2% less and more volume (steps of 0.02 in ln V), and the shape and atoms relaxed, the pressure changes by +0.37 and −0.30 GPa, which is a bulk modulus of 16.5 GPa. Each 1% of volume changes a by 0.03%, b by 0.22% and c by 0.75%.", "The r²SCAN+rVV10 gap changes by −45 meV when squeezed and by +45 meV when stretched, so dE/d ln V is 2.24 eV and dE/dP is −135.6 meV per GPa.", "The least direct gap changes by −43 meV when squeezed and by +50 meV when stretched, so its dE/d ln V is 2.34 eV and its dE/dP is −141.4 meV per GPa.", "The remaining notes are on the crystal's structure and ground state.", "Another structure of this formula, a measured one (COD 1100021) in space group P4/nmm, lies 91 meV per atom below the crystal."]}, "run_times": {"this_property": ["r²SCAN+rVV10 relaxation in a fixed cell, 6 runs (4 atoms, 490 k-points): from 11 s (1 step) to 36 s (5 steps) on 4 vCPUs (AMD EPYC), summing to 2.5 min.", "r²SCAN+rVV10 single point with band energies, 3 runs (4 atoms, 120 k-points): from 5 s (bands at 74 k-points) to 6 s (bands at 70 k-points) on 4 vCPUs (AMD EPYC), summing to 16 s.", "Together these used 11 vCPU-minutes."]}}